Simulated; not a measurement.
{"conductor": "CuAl2 (θ phase)", "boundary": "(112)[1-10] symmetric tilt boundary", "disorientation_deg": 59, "guest": "Ag in place of Cu", "series": ["The resistance that guests add to the (112)[1-10] symmetric tilt boundary of CuAl2 (θ phase)", "The resistance that Ag adds to conductors' grain boundaries"], "method": "Landauer transmission at zero bias between two semi-infinite perfect crystals, from plane-wave PAW DFT in our DFT code, in r²SCAN, PBEsol and LAK (the meta-GGA of Lebeda, Aschebrock and Kümmel), all on one structure. The junction's potential comes from a slab of 275 atoms, with about 15 Å or more of each crystal, k-points that span 38 Å or more, a Gaussian smearing of 0.1 eV and no search for lower electronic states. Each crystal's potential comes from a bulk run of its own. The plane waves fade out smoothly around 450 eV in r²SCAN, 360 eV in PBEsol and 570 eV in LAK. The conductance per area, G, is averaged over the electrons' energies at 300 K, with the atoms at rest, and is summed over 561 inequivalent k-points in r²SCAN, which the program refined. With G₁ and G₂ the perfect crystals' ballistic conductances, the specific resistance is 1/G − (1/G₁ + 1/G₂)/2, a formula that takes the arriving electrons' directions to be randomised. 1 fΩ m² is 10⁻¹⁵ Ω m². Those sizes and methods are of the cell with 1.21 guests per nm². The clean boundary has the same cutoffs, in its own repeat.", "structure_found_by": "The clean boundary is flat, ordered and at 0 K. 14,672 trials on interatomic potentials, ranked by the learned potential PET-MAD, proposed its forms, at the crystal's own composition. r²SCAN relaxed the best in a periodic bicrystal, whose boundaries are about 12 Å apart, and this is the lowest that ended soundly, or the simplest that ties with it. It was then set between two perfect crystals at r²SCAN's lattice, which were held at the offset of that bicrystal's grains, and r²SCAN relaxed the 18 Å between them again, in a slab with about 7 Å or more of each. At 1.21 guests per nm², a learned potential proposed the guest's sites, r²SCAN relaxed 10 of them, and the lowest sound one was taken. Every cell was relaxed as a bicrystal with guests at one of its two boundaries, whose grains could part and slide, and then between perfect crystals as the clean one was. The guests are an ordered array, and not a random one. The dilute guest had no moment over 0.1 μB, so no cell has spin.", "tests": "On 15 ordered grain boundaries in 11 conductors, 25 Å of each crystal in the slab changed the resistance by at most 0.5%. Relaxing a region about 10 Å thicker around each of those boundaries changed its resistance by at most 2%. As a second code, SIESTA with TBtrans repeated 200 of our smaller ordered boundaries in PBEsol, on the same structures and by the same formula. Of those, 95 had a guest, and 183 were drawn at random. It gave no result on 2 more. Our DFT code's whole resistance differed from SIESTA's by a median 1.3%, and by at most 20%. In seven null tests, in which the guest was the host's own atom in a shaken supercell, the resistance came within 1.5% of the clean boundary's, and our margin for a real change is twice that. Without the refined run, what the guests add in the main method moved by a median 0.2% of the clean boundary's resistance, and by at most 3%, in 51 cells of 19 cases. A null test at copper's coherent twin was then 3.6% off, so without that run the margin is 7% at a boundary that reflects under a tenth.", "lab_check": "We found no usable measurement of what a known amount of an impurity adds to a boundary's resistance. On elemental metals' clean boundaries this method missed its lab check, as in earlier studies, since real polycrystals resisted up to several times as much.", "doubts": ["Some of these results are doubtful; see the notes after them."], "the_dilute_site": {"about": "In r²SCAN, PBEsol and RPBE, on r²SCAN's structures, scaled to each method's lattice, at a fixed length and at 0 K. A negative energy favours the boundary over the guest's lowest such site in the bulk. In 20 tests, twice the area moved such an energy by about 0.04 eV on average (3 to 6% of the mean size), and by 0.2 eV at most. The lab check above isn't of these energies.", "sort": "in place of Cu", "distance_from_the_boundary's_plane_A": 0.1, "segregation_energy_eV": {"r²SCAN": -0.44, "PBEsol": -0.38, "RPBE": -0.37}}, "by_coverage": [{"guests_per_nm2": 1.21, "guests'_spacing_along_their_rows_and_between_those_A": [9.8, 8.5], "doubts": ["Some of these results are doubtful; see the notes after them."], "results": {"r²SCAN": {"specific_resistance_fOhm_m2": 0.596, "conductance_per_fOhm_m2": 0.6242, "perfect_crystal's_ballistic_conductance_per_fOhm_m2": 0.994, "percent_of_channels_reflected": 37.2, "program's_estimate_of_the_k_sum's_error_in_the_conductance_percent": 0.8}, "PBEsol": {"specific_resistance_fOhm_m2": 0.523, "conductance_per_fOhm_m2": 0.6684, "perfect_crystal's_ballistic_conductance_per_fOhm_m2": 1.03, "percent_of_channels_reflected": 35.0, "program's_estimate_of_the_k_sum's_error_in_the_conductance_percent": 0.8}, "LAK": {"specific_resistance_fOhm_m2": 0.619, "conductance_per_fOhm_m2": 0.6074, "perfect_crystal's_ballistic_conductance_per_fOhm_m2": 0.974, "percent_of_channels_reflected": 37.6, "program's_estimate_of_the_k_sum's_error_in_the_conductance_percent": 0.8}}, "clean_boundary's_specific_resistance_fOhm_m2": {"r²SCAN": 0.588, "PBEsol": 0.516, "LAK": 0.612}, "added_resistance_fOhm_m2": {"r²SCAN": 0.008, "PBEsol": 0.007, "LAK": 0.007}, "added_as_percent_of_the_clean": {"r²SCAN": 1, "PBEsol": 1, "LAK": 1}, "agreement": "The change is within our margin of 3% in every method.", "in_r²SCAN": {"guest's_neighbours_within_1.25_times_its_shortest_bonds_A": {"Al": [2.51, 2.67, 2.68, 2.69, 2.74, 2.78, 2.89, 2.91, 2.96], "Cu": [2.61, 2.89]}, "widening_over_the_clean_boundary_A": 0.06, "grains'_slide_from_the_start_A": 0.04, "largest_change_in_a_distance_under_3.5_A_from_the_start_A": 0.05, "guest's_Bader_charge_e": "left out, as the program doubted its basins"}, "notes_on_the_results": {"doubts": ["In r²SCAN and PBEsol and LAK this cell or the clean one lacks the second, refined self-consistent run, so their difference is less sure."]}}], "the_boundary": {"about": "In r²SCAN, for the clean boundary in the periodic bicrystal. A bond joins unlike atoms within 3.2 Å. An atom is disturbed if its neighbours lie, as a root mean square, over a tenth of the shortest bond from their places in either grain. So small an energy is sensitive to the k-points. ", "lattice_constants_A": [6.001, 6.001, 4.8], "energy_J_m2": 0.232, "excess_volume_A3_per_A2": 0.06, "repeat's_area_A2": 82.8, "the_boundary's_plane_is": "no mirror or glide plane", "disturbed_atoms_per_nm2": 41.1, "net_bonds_missing_per_nm2": -7.3, "shortest_distances_A": {"bicrystal": {"Al–Al": 2.61, "Al–Cu": 2.39, "Cu–Cu": 2.39}, "bulk": {"Al–Al": 2.7, "Al–Cu": 2.56, "Cu–Cu": 2.4}}}, "structure_at_1.21_guests_per_nm2": {"guest's_place_among_the_atoms_between_counted_from_0": 50, "repeat_in_the_plane_A": [[8.4873, 4.8752, 0.0], [0.0, 9.7504, 0.0]], "lower_crystal": {"fills_the_heights_below_A": 3.463, "vectors_A": [[0.0, 4.8752, 0.0], [-8.4873, 0.0, 0.0], [4.2436, -1.1814, 2.089]], "atoms_A": [["Cu", 3.228, 4.836, 5.884], ["Cu", 3.228, 3.655, 7.973], ["Al", 1.106, 8.45, 6.55], ["Al", 5.35, 4.916, 7.308], ["Al", 3.998, 7.274, 5.884], ["Al", 2.458, 6.092, 7.973]]}, "atoms_between_A": [["Cu", 3.228, 10.893, 3.793], ["Al", 2.464, 3.582, 3.79], ["Cu", 3.231, 6.017, 3.799], ["Al", 2.462, 8.454, 3.792], ["Cu", 7.473, 10.9, 3.778], ["Al", 8.244, 13.337, 3.777], ["Cu", 7.476, 6.025, 3.779], ["Al", 8.246, 8.463, 3.774], ["Al", 5.351, 4.763, 4.454], ["Al", 5.348, 9.638, 4.448], ["Al", 1.111, 6.112, 5.207], ["Al", 1.11, 1.232, 5.215], ["Cu", 7.466, 9.731, 5.855], ["Al", 6.701, 12.174, 5.861], ["Cu", 7.472, 4.856, 5.858], ["Al", 6.703, 7.288, 5.859], ["Cu", 3.233, 4.837, 5.897], ["Al", 3.994, 7.278, 5.898], ["Cu", 3.231, 9.715, 5.891], ["Al", 3.991, 2.399, 5.888], ["Al", 1.103, 3.587, 6.501], ["Al", 1.109, 8.46, 6.507], ["Al", 5.351, 4.946, 7.294], ["Al", 5.34, 9.806, 7.292], ["Al", 8.321, 11.048, 7.876], ["Cu", 7.477, 8.529, 7.93], ["Al", 8.257, 6.149, 7.936], ["Cu", 7.477, 13.418, 7.946], ["Al", 2.431, 10.977, 7.969], ["Al", 2.479, 6.097, 7.996], ["Cu", 3.218, 3.642, 7.991], ["Cu", 3.229, 8.515, 8.0], ["Al", 5.348, 12.164, 8.602], ["Al", 5.343, 7.262, 8.648], ["Al", 1.099, 8.708, 9.307], ["Al", 1.074, 3.702, 9.311], ["Al", 6.751, 9.953, 9.748], ["Al", 6.724, 4.974, 9.874], ["Al", 3.861, 9.748, 10.046], ["Al", 3.833, 4.801, 10.105], ["Cu", 3.184, 2.395, 10.124], ["Cu", 3.207, 7.29, 10.157], ["Cu", 7.404, 7.393, 10.177], ["Cu", 7.43, 12.317, 10.216], ["Al", 1.041, 6.158, 10.689], ["Al", 1.11, 1.394, 11.02], ["Al", 5.258, 11.703, 11.356], ["Al", 5.335, 6.55, 11.453], ["Al", 0.262, 8.764, 11.871], ["Al", 0.101, 3.908, 11.876], ["Ag", 5.947, 9.122, 11.975], ["Cu", 6.335, 4.139, 12.165], ["Cu", 3.045, 5.95, 12.308], ["Al", 3.18, 8.395, 12.368], ["Al", 3.082, 3.272, 12.404], ["Al", 7.497, 11.195, 12.988], ["Al", 7.444, 6.187, 13.219], ["Cu", 1.029, 2.545, 13.687], ["Cu", 1.156, 7.389, 13.686], ["Cu", 5.245, 12.298, 13.741], ["Cu", 5.223, 7.399, 13.796], ["Al", 1.756, 9.954, 13.929], ["Al", 4.629, 4.987, 13.939], ["Al", 1.666, 4.977, 14.005], ["Al", 4.461, 9.977, 14.036], ["Al", 7.37, 8.737, 14.537], ["Al", 7.399, 13.509, 14.55], ["Al", 3.129, 2.495, 15.196], ["Al", 3.152, 7.329, 15.246], ["Cu", 1.028, 8.585, 15.898], ["Al", 0.221, 1.296, 15.93], ["Al", 0.231, 6.198, 15.941], ["Cu", 0.992, 3.687, 15.946], ["Al", 6.06, 11.077, 15.944], ["Cu", 5.256, 3.712, 15.951], ["Cu", 5.26, 8.609, 15.944], ["Al", 6.033, 6.196, 15.953], ["Al", 3.129, 5.01, 16.601], ["Al", 3.126, 9.9, 16.608], ["Al", 7.384, 13.39, 17.37], ["Al", 7.369, 8.513, 17.388], ["Cu", 1.006, 9.772, 18.011], ["Cu", 1.007, 4.903, 18.022], ["Al", 1.779, 7.338, 18.017], ["Al", 1.778, 2.459, 18.023], ["Al", 4.481, 12.215, 18.018], ["Al", 4.482, 7.347, 18.022], ["Cu", 5.251, 4.906, 18.026], ["Cu", 5.254, 9.788, 18.031], ["Al", 7.373, 6.158, 18.692], ["Al", 7.375, 11.044, 18.69], ["Al", 3.126, 9.7, 19.443], ["Al", 3.125, 4.82, 19.442], ["Cu", 5.25, 10.955, 20.112], ["Al", 6.026, 8.514, 20.121], ["Cu", 5.247, 6.078, 20.108], ["Al", 6.021, 3.639, 20.12], ["Cu", 1.003, 1.197, 20.108], ["Al", 0.233, 8.51, 20.113], ["Cu", 1.006, 6.075, 20.111], ["Al", 0.237, 3.636, 20.116], ["Al", 3.125, 7.326, 20.794], ["Al", 3.125, 2.45, 20.795]], "upper_crystal": {"fills_the_heights_above_A": 21.152, "vectors_A": [[0.0, -4.8752, 0.0], [8.4873, 0.0, 0.0], [-4.2436, 1.1814, 2.089]], "atoms_A": [["Cu", 5.248, 9.762, 18.019], ["Cu", 5.248, 10.944, 20.108], ["Al", 7.37, 6.148, 18.684], ["Al", 3.127, 9.682, 19.442], ["Al", 4.478, 7.325, 18.019], ["Al", 6.019, 8.506, 20.108]]}}, "notes_on_the_results": {"doubts": ["Its disturbed atoms lie in separate layers, or spread over more than 9 Å, so it may include a fault beside the named boundary, and its values are those of the whole.", "Few or none of the search's random starts led straight to this form, so a lower one may well exist."]}, "run_times": ["r²SCAN relaxation between two leads, in our DFT code (179 atoms): 13 s on one H200.", "r²SCAN relaxation of a bicrystal and its third vector, in our DFT code, 2 runs (138 atoms): 51 to 86 s each on 32 vCPUs (AMD EPYC, Intel Xeon).", "r²SCAN relaxation between two leads, in our DFT code (179 atoms): 98 s on 32 vCPUs (AMD EPYC).", "r²SCAN transmission in our DFT code, 2 runs (275 atoms): 7,908 to 11,443 s each on 32 vCPUs (Intel Xeon).", "PBEsol transmission in our DFT code (275 atoms): 11,678 s on 32 vCPUs (Intel Xeon).", "transmission in our DFT code, with no result as it passed its time limit: 36,004 s on 32 vCPUs (Intel Xeon).", "LAK transmission in our DFT code, 2 runs (275 atoms): 427 to 477 s each on one H100.", "PBEsol transmission in our DFT code (275 atoms): 301 s on one H100."]}